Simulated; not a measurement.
{"formula": "Ba4Y2Cu5FeO14", "space_group": "Cmmm", "property": "relaxed structure and formation energy", "method": {"name": "r²SCAN+U (U = 3 eV on Cu and 2.5 eV on Fe)", "program": "dft", "known_error": "On oxides, oxysalts and halides of mono- and divalent Cu in our tests, each left out of the fit of its elements' energies, it missed measured formation enthalpies by 0.02 eV per atom on average. Its competing phases and elements may have used one too. Put on one zero, their energies agreed within 0.13 meV per atom in nine of ten, but about one magnetic run in fifty ended in another state."}, "notes": ["A learned potential took the relaxation's first steps, and DFT finished it. No distortion of lower symmetry was looked for, except any that an order of spins or orbitals brings, so the crystal may be unstable against one.", "The hull is built from a list of measured and predicted phases of these elements, in the same method. Most of those were relaxed by a learned potential and then loosely by DFT, which in a few left the potential's cell as it was.", "The energies of the metals with a U, and of O₂, F₂ and Cl₂, each have a shift that is fitted to measured formation enthalpies.", "The states at the Fermi level are averaged over about 0.1 eV.", "A label such as Cu1 counts that element's sites, in the structure's order.", "r²SCAN+U can choose the wrong magnetic order, or give one to a crystal that really has none."], "caution": "Some of these results are doubtful; see the notes after them.", "structure": {"cell": {"a": 7.733, "b": 23.453, "c": 3.841}, "sites": [["Ba", "8p", 0.2486, 0.4067, 0], ["Y", "4e", 0.25, 0.25, 0], ["Cu", "2c", 0.5, 0, 0.5], ["Cu", "4j", 0, 0.1792, 0.5], ["Cu", "4j", 0, 0.3213, 0.5], ["Fe", "2d", 0, 0, 0.5], ["O", "4h", 0.2482, 0, 0.5], ["O", "4i", 0, 0.1893, 0], ["O", "4i", 0, 0.3108, 0], ["O", "4j", 0, 0.0778, 0.5], ["O", "4j", 0, 0.4209, 0.5], ["O", "8q", 0.25, 0.1894, 0.5]], "relaxed_in": "r²SCAN+U (U = 3 eV on Cu and 2.5 eV on Fe)", "before_relaxation": {"source": "a calculated one from the Alexandria database", "space_group": "Cmmm", "cell": {"a": 7.823, "b": 23.869, "c": 3.853}, "sites": [["Ba", "8p", 0.2484, 0.4075, 0], ["Y", "4e", 0.25, 0.25, 0], ["Cu", "2c", 0.5, 0, 0.5], ["Cu", "4j", 0, 0.1787, 0.5], ["Cu", "4j", 0, 0.3221, 0.5], ["Fe", "2d", 0, 0, 0.5], ["O", "4h", 0.2511, 0, 0.5], ["O", "4i", 0, 0.1904, 0], ["O", "4i", 0, 0.3104, 0], ["O", "4j", 0, 0.0784, 0.5], ["O", "4j", 0, 0.421, 0.5], ["O", "8q", 0.25, 0.1896, 0.5]]}}, "values": {"formation_energy_eV_per_atom": -2.174, "energy_above_hull_meV_per_atom": 31, "band_gap_eV": 0.0, "states_at_fermi_level_per_eV_per_atom": 0.17, "unenhanced_sommerfeld_coefficient_mJ_per_K2_per_mol_of_atoms": 0.4, "density_g_per_cm3": 6.32, "volume_Å3_per_atom": 13.4, "magnetic_order": "antiferromagnetic", "kind_of_order_is_decided_in_this_method": true, "net_moment_μB_per_formula_unit": 0.0, "dimensions_of_bonding": 3, "is_polar": false, "nearest_neighbours_Å": {"Fe–O": 1.82, "Cu–O": 1.85, "Y–O": 2.39, "Ba–O": 2.74}, "neighbours": {"Ba": "10 O at 2.74 to 2.97 Å", "Y": "8 O (4 at 2.39 and 4 at 2.40 Å) [YO₈ cube]", "Cu1": "4 O (2 at 1.85 and 2 at 1.95 Å) [CuO₄ square]", "Cu2 and Cu3": "5 O (4 at 1.94 to 1.95 and 1 at 2.34 to 2.38 Å) [CuO₅ square pyramid]", "Fe": "4 O (2 at 1.82 and 2 at 1.92 Å) [FeO₄ square]", "O1": "1 Fe at 1.92 Å, 1 Cu at 1.95 Å (Fe–O–Cu 180°) and 4 Ba at 2.91 Å", "O2, O3 and O6": "2 Cu at 1.94 to 1.95 Å (165 to 166° apart), 2 Y at 2.39 to 2.40 Å and 2 Ba at 2.96 to 2.97 Å", "O4": "1 Fe at 1.82 Å, 1 Cu at 2.38 Å (Fe–O–Cu 180°) and 4 Ba at 2.76 Å", "O5": "2 Cu at 1.85 and 2.34 Å (180° apart) and 4 Ba at 2.74 Å"}, "shortest_distances_of_other_pairs_Å": {"Y–Cu": 3.19, "Cu–Cu": 3.33, "Ba–Cu": 3.38, "Ba–Fe": 3.5, "Ba–Y": 3.68, "Ba–Ba": 3.84, "Y–Y": 3.84, "Fe–Fe": 3.84, "Cu–Fe": 3.87}, "lowest_mixture_of_other_formulas": [{"formula": "BaYFeO4", "space_group": "Pnma", "share_of_atoms": 0.269, "formation_energy_eV_per_atom": -2.96, "structure_is_from": "the Materials Project"}, {"formula": "BaCuO2", "space_group": "Cmcm", "share_of_atoms": 0.231, "formation_energy_eV_per_atom": -1.914, "structure_is_from": "the Materials Project"}, {"formula": "Ba2Cu3O6", "space_group": "P2/m", "share_of_atoms": 0.211, "formation_energy_eV_per_atom": -1.617, "structure_is_from": "Alexandria"}, {"formula": "BaY2CuO5", "space_group": "Pnma", "share_of_atoms": 0.173, "formation_energy_eV_per_atom": -3.066, "structure_is_from": "the Materials Project"}, {"formula": "CuO", "space_group": "C2/c", "share_of_atoms": 0.115, "formation_energy_eV_per_atom": -0.813, "structure_is_from": "the Materials Project"}], "energy_above_that_mixture_meV_per_atom": 31}, "notes_on_the_results": {"notes": ["Through its 10 O, Ba shares faces with 4 Ba, 1 Y and 4 Cu, edges with 1 Ba, 2 Cu and 2 Fe, and corners with 6 Ba and 4 Y. Through its 8 O, Y shares faces with 2 Ba, edges with 4 Y and 8 Cu, and corners with 8 Ba. Through its 4 O, Cu1 shares edges with 8 Ba, and corners with 2 Cu (Cu–O–Cu 180°) and 2 Fe. Through its 5 O, Cu2 shares faces with 4 Ba, edges with 4 Y, and corners with 4 Cu (Cu–O–Cu 166°) and 1 Fe. Through its 5 O, Cu3 shares faces with 4 Ba, edges with 4 Y, and corners with 5 Cu (Cu–O–Cu 165 to 180°). Through its 4 O, Fe shares edges with 8 Ba, and corners with 4 Cu.", "The formation energy is relative to bcc Ba, hcp Y (ferromagnetic in r²SCAN, unlike the real metal; the moments lower that metal by about 40 meV per Y atom), Cu's fitted energy, Fe's fitted energy and O₂'s fitted energy.", "No other structure of this formula was found to lie lower.", "Occupations of the d shells' natural orbitals, out of 1 for each spin, with U = 3 eV on Cu and 2.5 eV on Fe: Cu1, majority 1.00 × 3, 0.97, 0.80 and minority 1.00 × 2, 0.99, 0.97, 0.57; Cu2, majority 1.00 × 3, 0.98, 0.96 and minority 1.00 × 3, 0.97, 0.44; Cu3, majority 1.00 × 3, 0.97, 0.96 and minority 1.00 × 3, 0.97, 0.45; Fe, majority 1.00 × 3, 0.95, 0.63 and minority 0.89, 0.33, 0.17, 0.13, 0.08.", "The electrons with a U may settle in several states, and this is the lowest that a search found in this cell.", "The crystal comes out as a metal with its U, which suits insulators: a U favours moments, and an order of charges or orbitals that would open a gap can be missed."]}, "run_times": {"relaxation_and_ground_state": ["The learned potential PET-OMat, first guess at the structure, which DFT may not use (26 atoms): 12 s on 4 vCPUs (AMD EPYC).", "r²SCAN+U single point, 3 runs (26 atoms, 24 k-points, spin-polarised): 38 to 51 s each on 4 vCPUs (AMD EPYC), summing to 2.2 min.", "r²SCAN+U single point, 55 runs (spin-polarised): from 15 s (26 atoms, 72 k-points, light settings) to 3.7 min (52 atoms, 36 k-points, light settings) on 16 vCPUs, summing to 45 min.", "r²SCAN+U search for the lowest filling of the orbitals, 2 runs (spin-polarised, light settings): 88 s (52 atoms, 6 k-points) and 10 min (26 atoms, 12 k-points) on 4 vCPUs (AMD EPYC).", "r²SCAN+U relaxation, 3 runs (spin-polarised): from 91 s (26 atoms, 120 k-points, 7 steps) to 3.7 min (52 atoms, 75 k-points, 9 steps) on 16 vCPUs (AMD EPYC), summing to 8.4 min.", "r²SCAN+U single point (26 atoms, 72 k-points, light settings): 60 s on 4 vCPUs (AMD EPYC).", "r²SCAN+U single point with band energies (52 atoms, 160 k-points, bands at 62 k-points, spin-polarised): 3.0 min on 16 vCPUs (AMD EPYC).", "Together these used 16 vCPU-hours."]}}